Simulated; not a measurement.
{"formula": "V7S8", "space_group": "P3_121", "property": "effective masses", "method": {"name": "r²SCAN without spin–orbit coupling or phonons, as the bare bands' conductivity masses, averaged over each edge's carriers at 300 K", "program": "The DFT code and BoltzTraP2 26.3.1", "known_error": "Our tests don't cover masses that fail their checks, or that are from a gap under 0.1 eV."}, "notes": ["Values are capped at 50 mₑ. A heavier mass is only rough, and the interpolation's noise can make it far too light.", "The remaining notes are on the crystal's structure and ground state.", "A non-collinear magnetic order, of which none was calculated, may be lower.", "r²SCAN can choose the wrong magnetic order, or give one to a crystal that really has none."], "caution": "Some of these results are doubtful; see the notes after them.", "structure": {"cell": {"a": 6.981, "c": 17.282}, "sites": [["V", "3a", 0.0212, 0, "1/3"], ["V", "3a", 0.4771, 0, "1/3"], ["V", "3b", 0.0065, 0, "5/6"], ["V", "6c", 0.0034, 0.5045, 0.836], ["V", "6c", 0.0052, 0.5137, 0.3283], ["S", "6c", 0.1665, 0.3343, 0.2518], ["S", "6c", 0.1686, 0.3359, 0.9198], ["S", "6c", 0.1659, 0.8323, 0.2452], ["S", "6c", 0.3324, 0.6627, 0.7487]], "relaxed_in": "r²SCAN", "starting_structure": "a calculated one from the Alexandria database"}, "values": {"electron_mass_mₑ": null, "hole_mass_mₑ": null}, "ground_state": {"method": "r²SCAN", "program": "dft", "energy_above_hull_meV_per_atom": 9, "magnetic_order": "ferrimagnetic", "kind_of_order_is_decided_in_this_method": false}, "notes_on_the_results": {"notes": ["Carrier masses, by BoltzTraP2 on the DFT code's bands in r²SCAN without spin–orbit coupling, whose gap is 0.08 eV. They are averaged over the carriers in all of a band edge's valleys at 300 K, with one relaxation time, and over magnetic domains. The figures in these notes are only a guide, and aren't given as values.", "Electrons, whose edge lies at Γ: 3.10 mₑ in the ab plane and 140 along c, with a harmonic mean of 4.59. Their density-of-states mass, that of one band with both spins which would hold as many carriers as all their valleys do, is 2.24 mₑ. At the edge's own wavevector, the next band of its spin lies 0.17 eV higher. Among the states within 0.1 eV of the edge, that vertical distance falls to about 0.07 eV. The other spin's edge lies about 0.10 eV higher.", "Holes, whose edge lies at L: 7.27 mₑ in the ab plane and 26.2 along c, with a harmonic mean of 9.58. Their density-of-states mass, that of one band with both spins which would hold as many carriers as all their valleys do, is 5.00 mₑ. At the edge's own wavevector, the next band of its spin lies 0.03 eV lower. Among the states within 0.1 eV of the edge, that vertical distance falls to zero. The other spin's edge lies about 0.09 eV lower.", "With a gap under 0.1 eV the masses are unsure, since a slight error in the levels could close it, or change a light mass greatly.", "The remaining notes are on the crystal's structure and ground state.", "The magnetic order is undecided, since the lowest states are too close to rank with confidence.", "In its magnetic order, a distortion strains the crystal by up to 0.4% and shifts atoms by up to 0.09 Å, which is averaged out in the structure that is given.", "Calculated moments can open a gap as narrow as this crystal's in one that is really a metal, as r²SCAN's do in TaSe₂, though a real gap may also be wider."]}, "run_times": {"this_property": ["r²SCAN single point with band energies, 7 runs (45 atoms, 140 k-points, spin-polarised): from 6.0 min (bands at 38 k-points) to 18 min (bands at 160 k-points) on 16 vCPUs (Intel Xeon), summing to 82 min.", "BoltzTraP2, band interpolation and Boltzmann transport (45 atoms, 26 bands, 346 irreducible k-points): 7 s on 4 vCPUs (Intel Xeon).", "Together these used 22 vCPU-hours."]}}